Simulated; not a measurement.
{"formula": "RbSrRuO3", "space_group": "C2/m", "property": "effective masses", "method": {"name": "r²SCAN without spin–orbit coupling or phonons, as the bare bands' conductivity masses, averaged over each edge's carriers at 300 K", "program": "The DFT code and BoltzTraP2 26.3.1", "known_error": "We have no test on magnets, whose masses depend strongly on the functional."}, "notes": ["A carrier's mass is the harmonic mean over directions.", "The distance to the next band is the least at one k-point, among the states within 0.1 eV of the edge.", "The moments are held in their order, which a real crystal may have lost at 300 K. Another order, even of nearly the same energy, can halve or double a heavy mass.", "Values are capped at 50 mₑ. A heavier mass is only rough, and the interpolation's noise can make it far too light.", "The remaining notes are on the crystal's structure and ground state.", "r²SCAN can choose the wrong magnetic order, or give one to a crystal that really has none."], "caution": "Some of these results are doubtful; see the notes after them.", "values": {"electron_mass_mₑ": 1.2, "electron_masses_by_direction_mₑ": {"along b": 0.41, "along c": 9.3, "normal to the bc plane": "over 50"}, "electron_density_of_states_mass_mₑ": 5.7, "effective_density_of_conduction_states_at_300_K_per_cm3": 3.4e+20, "distance_to_the_next_conduction_band_of_its_spin_eV": 0.01, "hole_mass_mₑ": 1.2, "hole_masses_by_direction_mₑ": {"along c": 0.42, "along b": 6.1, "normal to the bc plane": "over 50"}, "hole_density_of_states_mass_mₑ": 4.8, "effective_density_of_valence_states_at_300_K_per_cm3": 2.6e+20, "distance_to_the_next_valence_band_of_its_spin_eV": 0.06}, "structure": {"cell": {"a": 13.657, "b": 3.88, "c": 8.086, "beta": 105.87}, "sites": [["Rb", "4i", 0.1456, 0, 0.065], ["Sr", "4i", 0.1562, 0, 0.5792], ["Ru", "4i", 0.4946, 0, 0.7147], ["O", "4i", 0.0058, 0, 0.2893], ["O", "4i", 0.3449, 0, 0.6336], ["O", "4i", 0.3585, 0, 0.2217]], "relaxed_in": "r²SCAN", "starting_structure": "a calculated one from the Alexandria database"}, "ground_state": {"method": "r²SCAN", "program": "dft", "energy_above_hull_meV_per_atom": 11, "magnetic_order": "antiferromagnetic"}, "notes_on_the_results": {"notes": ["Electrons: 0.41 mₑ along b, 9.30 along c and 630 normal to the bc plane, with a harmonic mean of 1.19. Their density-of-states mass, with all bands and valleys, is 5.71 mₑ. At the edge's own wavevector, the next band of its spin lies 0.10 eV higher. Among the states within 0.1 eV of the edge, that vertical distance falls to about 0.01 eV.", "Holes: 0.42 mₑ along c, 6.10 along b and over 600 normal to the bc plane, with a harmonic mean of 1.19. Their density-of-states mass, with all bands and valleys, is 4.77 mₑ. At the edge's own wavevector, the next band of its spin lies 0.16 eV lower. Among the states within 0.1 eV of the edge, that vertical distance falls to about 0.06 eV.", "The gap of these bands, 0.94 eV, is well under HSE06's, 2.20, so their edges may be other states than the real ones, or have other shapes.", "The magnetic cell is twice as large as the crystal's primitive cell. That folds the bands, so the next band can be the same one, brought from another wavevector.", "The remaining notes are on the crystal's structure and ground state.", "The crystal's relaxation moved far from the starting structure.", "Without a U, the gap in r²SCAN of a compound with moments on an open d shell can be several times too narrow.", "The ground state leaves out spin–orbit coupling, which is strong on Ru, and can change or remove the moments, and with them the order and any gap."]}, "run_times": {"this_property": ["r²SCAN single point with band energies, 6 runs (24 atoms, 120 k-points, spin-polarised): from 52 s (bands at 1 k-point) to 3.6 min (bands at 320 k-points) on 16 vCPUs (Intel Xeon), summing to 12 min.", "BoltzTraP2, band interpolation and Boltzmann transport (24 atoms, 12 bands, 592 irreducible k-points): 8 s on 4 vCPUs (AMD EPYC).", "Together these used 3.2 vCPU-hours."]}}